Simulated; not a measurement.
{"material": "amorphous Sb₄₉Se₅₁", "family": "selector and phase-change alloys", "design": {"base": "Se", "second": "Sb", "second_percent": 49, "third": null, "third_percent": 0, "fourth": null, "fourth_percent": 0}, "nominal_atomic_percent": {"Sb": 49.0, "Se": 51.0}, "method": "One cell of this glass, which learned potentials quenched from the melt and DFT then relaxed. One cell's values scatter about the glass's. The melts were cooled under a load, which was chosen to bring six trial glasses near their measured densities. So fast a quench leaves more disorder than a real glass has, and the composition may really crystallise or unmix. VASP then calculated the cells in r²SCAN+rVV10 at one k-point, without spin. A cell counts as relaxed if no force is over 0.15 eV/Å. A learned potential proposes how the ions follow a strain or a field, and directions in which it slides are pinned. That can leave one cell's modulus a fifth too high. The moduli are Voigt's averages, an upper bound. Neighbours are counted within 0.4 Å of the sum of their covalent radii but not across four-membered rings, and their means are over the atoms. The mean bond length averages each kind of bond's median. The formation energy is from the elements' crystals and molecules, whose runs had their own cutoff and k-meshes, with no correction. The electrons' responses are plain r²SCAN's. The spectrum is of independent electrons on a finer mesh, with the empty bands raised by HSE06's shift. Tauc's line is fitted where α is 100,000 to 400,000 per cm. The index is at 1550 nm, from that spectrum alone. The index leaves out the defects' absorption, below the Tauc gap or under 0.25 eV in r²SCAN. A nearly gapless cell's index can be a fifth from the others'.", "check_against_measurements": {"summary": "Against measurements on chalcogenide films and glasses, this method's mean error, and its root-mean-square error in a change, were: density 3% low and 4% (32 cases, and 1 with no value); Young's modulus 14% low and 20% (32 cases); index 7% high and 11% (18 cases); dielectric constant κ 4% high and 24% (8 cases, and 2 with no value); Tauc gap 22% low and 29% (27 cases). Over amorphous materials of all sorts, they were 1% high and 2% for 50 bond lengths, and 1% high and 13% for 53 coordination numbers. Between like materials the Tauc gap did no better than predicting no change. There were too few cases to judge dielectric constant κ. No formation energy or thermal conductivity was compared.", "properties": {"density": {"bar": "met", "least_change_taken_as_resolved": "10%"}, "Young's modulus": {"bar": "missed, with an error in a change of 20%, against a bar of 13% and 44% for predicting no change", "least_change_taken_as_resolved": "22%"}, "refractive index": {"bar": "missed, with an error in a change of 11%, against a bar of 3.5% and 22% for predicting no change", "least_change_taken_as_resolved": "13%"}, "mean bond length": {"bar": "missed, with an error in a change of 2.7% among films, against a bar of 2% and 22% for predicting no change", "least_change_taken_as_resolved": "4%"}, "mean coordination number": {"bar": "missed, with an error in a change of 13% (15% among films), against a bar of 10% and 69% for predicting no change", "least_change_taken_as_resolved": "17%"}}, "failed": {"Tauc gap, between like materials": "an error in a change of 29%, against a bar of 9% and 24% for predicting no change"}}, "atoms_in_the_cell": {"Sb": 50, "Se": 52}, "density_g_per_cm3": 5.431, "youngs_modulus_gpa": 21.822, "mean_coordination": 2.706, "mean_bond_length_angstrom": 2.708, "formation_energy_ev_per_atom": -0.142, "bulk_modulus_gpa": 19.385, "shear_modulus_gpa": 8.314, "failures": [], "structure_from_the_learned_potential": {"cubic_cell_side_angstrom": 14.42, "positions_angstrom": {"Sb": [[4.509, 6.136, 1.513], [10.598, 4.199, 6.154], [2.228, 4.86, 2.827], [1.953, 14.023, 14.415], [9.025, 11.949, 7.95], [8.537, 12.131, 0.462], [4.701, 13.57, 6.985], [9.244, 2.01, 0.089], [2.379, 12.479, 2.467], [4.54, 9.293, 12.95], [8.166, 1.417, 8.548], [13.193, 8.379, 12.703], [2.073, 11.763, 11.07], [6.448, 5.05, 3.333], [10.76, 3.872, 1.694], [6.656, 2.72, 6.492], [7.374, 5.777, 7.45], [4.757, 0.84, 10.359], [4.239, 1.44, 3.281], [14.404, 2.242, 6.572], [0.846, 10.839, 6.771], [12.598, 11.255, 12.504], [4.788, 13.038, 14.294], [12.976, 13.131, 8.971], [14.303, 8.412, 0.938], [11.798, 7.905, 5.582], [11.852, 4.754, 13.59], [7.881, 9.838, 11.18], [14.112, 11.433, 2.028], [8.676, 5.829, 1.573], [0.025, 1.253, 2.592], [8.194, 12.824, 4.16], [4.212, 9.541, 7.201], [5.178, 3.12, 14.265], [9.152, 8.02, 8.129], [11.507, 0.504, 13.521], [2.706, 6.043, 6.376], [7.767, 9.101, 4.999], [9.733, 14.131, 6.249], [10.309, 12.73, 10.576], [1.794, 3.45, 9.534], [13.554, 5.769, 4.606], [6.35, 5.911, 10.163], [1.626, 4.624, 13.09], [4.303, 8.649, 2.969], [11.936, 12.168, 5.331], [2.757, 7.14, 10.28], [10.016, 8.656, 1.105], [13.105, 2.273, 10.523], [9.352, 3.864, 12.29]], "Se": [[13.33, 2.356, 13.647], [13.814, 10.259, 4.558], [12.247, 1.872, 7.978], [6.202, 0.535, 5.154], [12.855, 2.121, 4.505], [0.332, 5.81, 0.642], [1.355, 7.147, 4.114], [6.517, 2.688, 2.124], [5.235, 13.557, 2.439], [3.893, 1.478, 7.896], [3.588, 3.834, 4.915], [3.477, 10.098, 0.862], [11.526, 10.823, 7.498], [9.314, 4.198, 8.455], [1.949, 9.222, 11.898], [10.492, 10.108, 10.851], [1.749, 8.26, 7.774], [3.847, 4.866, 8.755], [11.508, 6.975, 8.047], [2.915, 2.352, 0.98], [9.306, 14.084, 2.129], [3.698, 6.081, 12.616], [11.002, 11.153, 0.476], [1.763, 0.067, 4.178], [10.744, 1.345, 11.086], [2.835, 2.302, 11.595], [7.623, 5.376, 13.667], [6.642, 13.523, 8.792], [9.791, 6.313, 4.798], [6.609, 2.637, 10.42], [8.499, 13.219, 12.478], [5.212, 8.288, 9.929], [14.012, 10.941, 9.993], [6.497, 10.983, 6.202], [2.947, 10.855, 5.242], [10.779, 7.539, 13.301], [8.818, 2.807, 4.882], [8.687, 7.3, 10.631], [12.796, 13.697, 2.231], [7.467, 9.372, 13.636], [5.071, 7.37, 5.794], [0.598, 11.763, 13.791], [2.887, 11.896, 8.592], [14.189, 13.398, 6.61], [12.198, 7.751, 2.319], [5.923, 0.776, 13.316], [14.378, 4.906, 6.986], [6.802, 9.242, 2.583], [0.13, 0.118, 10.535], [0.4, 5.367, 10.847], [4.827, 11.551, 11.686], [9.774, 10.583, 4.011]]}}, "structure_relaxed_by_dft": {"cubic_cell_side_angstrom": 14.608, "positions_angstrom": {"Sb": [[4.608, 6.187, 1.524], [10.699, 4.183, 6.181], [2.323, 4.908, 2.868], [1.91, 14.105, 0.056], [9.219, 12.034, 8.15], [8.693, 12.304, 0.478], [4.786, 13.744, 7.108], [9.289, 2.145, 0.056], [2.352, 12.592, 2.572], [4.6, 9.379, 13.079], [8.256, 1.352, 8.622], [13.381, 8.571, 12.959], [2.356, 11.984, 11.205], [6.543, 5.067, 3.353], [10.819, 4.009, 1.647], [6.786, 2.705, 6.542], [7.532, 5.838, 7.533], [4.852, 0.855, 10.5], [4.307, 1.457, 3.33], [14.506, 2.261, 6.708], [0.885, 10.907, 6.819], [12.994, 11.48, 12.673], [4.777, 13.217, 14.515], [13.096, 13.371, 9.148], [14.424, 8.525, 1.06], [11.937, 7.934, 5.641], [12.001, 4.911, 13.741], [8.059, 9.806, 11.354], [14.242, 11.587, 2.175], [8.726, 5.969, 1.582], [0.076, 1.167, 2.685], [8.285, 12.933, 4.196], [4.268, 9.67, 7.268], [5.195, 3.082, 14.467], [9.324, 8.079, 8.265], [11.557, 0.664, 13.651], [2.756, 6.169, 6.444], [7.787, 9.216, 5.013], [9.827, 14.223, 6.362], [10.425, 12.876, 10.828], [1.936, 3.499, 9.623], [13.77, 5.79, 4.699], [6.513, 5.947, 10.269], [1.716, 4.781, 13.223], [4.289, 8.712, 2.918], [12.08, 12.401, 5.477], [2.87, 7.234, 10.333], [10.128, 8.904, 1.097], [13.138, 2.383, 10.595], [9.442, 4.041, 12.5]], "Se": [[13.38, 2.516, 13.748], [13.984, 10.341, 4.678], [12.305, 1.905, 8.056], [6.278, 0.516, 5.214], [13.088, 2.166, 4.552], [0.428, 5.969, 0.616], [1.366, 7.179, 4.167], [6.548, 2.688, 2.181], [5.25, 13.769, 2.427], [4.034, 1.494, 8.02], [3.636, 3.932, 4.957], [3.525, 10.167, 0.795], [11.654, 10.951, 7.584], [9.399, 4.201, 8.487], [2.101, 9.421, 11.891], [10.646, 10.266, 11.082], [1.756, 8.364, 7.859], [3.964, 4.956, 8.83], [11.669, 7.008, 8.124], [2.959, 2.34, 0.994], [9.385, 14.248, 2.181], [3.779, 6.244, 12.734], [11.124, 11.317, 0.448], [1.729, 14.523, 4.28], [10.803, 1.388, 11.198], [2.95, 2.399, 11.72], [7.675, 5.478, 13.851], [6.716, 13.705, 8.915], [9.924, 6.346, 4.886], [6.763, 2.596, 10.533], [8.591, 13.437, 12.68], [5.348, 8.303, 9.992], [14.259, 11.24, 10.203], [6.607, 11.031, 6.405], [2.987, 10.976, 5.292], [10.963, 7.761, 13.497], [8.921, 2.762, 4.922], [8.904, 7.292, 10.753], [12.954, 13.883, 2.279], [7.605, 9.501, 13.809], [5.03, 7.507, 5.836], [0.727, 11.747, 14.073], [2.899, 12.14, 8.681], [14.243, 13.556, 6.758], [12.267, 7.835, 2.326], [5.928, 0.756, 13.506], [14.487, 4.944, 7.066], [6.74, 9.546, 2.657], [0.056, 0.285, 10.621], [0.496, 5.374, 10.947], [4.988, 11.657, 11.821], [9.81, 10.674, 4.081]]}}, "run_times": ["melt and quench on a learned NEP in LAMMPS, and an anneal on PET-MAD-S 1.6, 6 runs (98 to 102 atoms): 816 to 1,437 s each on 4 vCPUs (AMD EPYC, Intel Xeon).", "r²SCAN+rVV10 relaxation in VASP, 5 runs (98 to 102 atoms): 618 to 939 s each on 16 vCPUs (AMD EPYC, Intel Xeon).", "r²SCAN response to a field in VASP, with no result: 8,096 s on 16 vCPUs (AMD EPYC).", "r²SCAN+rVV10 elastic constants in VASP, 5 runs (98 to 102 atoms): 664 to 1,515 s each on 16 vCPUs (AMD EPYC, Intel Xeon).", "HSE06 levels in VASP, 3 runs (98 to 102 atoms): 207 to 271 s each on 16 vCPUs (AMD EPYC, Intel Xeon).", "r²SCAN optical spectrum in VASP, 3 runs (98 to 102 atoms): 492 to 511 s each on 16 vCPUs (AMD EPYC, Intel Xeon).", "r²SCAN response to a field in VASP, 2 runs (98 to 102 atoms): 1,312 to 2,445 s each on 16 vCPUs (AMD EPYC, Intel Xeon).", "r²SCAN+rVV10 force constants in VASP, 2 runs (98 to 102 atoms): 411 to 1,141 s each on 16 vCPUs (AMD EPYC, Intel Xeon)."]}